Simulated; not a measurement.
{"material": "amorphous Si₀.₅Zr₀.₅O₁.₂₂N₀.₅₂ on GaN", "family": "amorphous insulators on GaN and silicon carbide", "design": {"channel": "GaN", "host": "Zr", "guest": "Si", "share": 0.5, "nitrogen": 0.3}, "what": "band alignment of amorphous Si₀.₅Zr₀.₅O₁.₂₂N₀.₅₂ on GaN(0001)", "method": "The line-up is the mean of 10 stacks in r²SCAN, and the insulator's edges are the median of 6 vibrating cells in dielectric-dependent PBE0. All were quenched with the learned potential PET-MAD. The channel's edges are HSE06's, with spin–orbit coupling. The code is our DFT code, but for the channel's lattice and spin–orbit shift and the permittivity, which are VASP's. The interfaces are abrupt, with no interlayer. A stack has a gap if r²SCAN gives it over 0.3 eV at its one k-point. The others are averaged in, and the barriers are unsound if they are the majority. The optical permittivity is from r²SCAN in VASP.", "check_against_measurements": {"summary": "Barriers for holes were compared with 18 photoemission values from three groups, mostly of simple oxides on GaN. A change of insulator within one group's values was 0.63 eV off, against 1.03 eV for predicting no change, but among the metal oxides alone it was hardly better than predicting no change. Barriers for electrons failed the same check (1.6 eV off, no better than no change), and oxynitrides, the interface's own dipole and the other properties are unchecked.", "properties": {"barrier for holes": {"bar": "missed, with an error in a change of 0.63 eV, where 0.5 was allowed and predicting no change gives 1.03", "least_change_taken_as_resolved": "0.65 eV"}}, "failed": {"barrier for electrons": "an error in a change of 1.63 eV, against a bar of 0.50 and 1.60 for predicting no change"}}, "known_limit": "Against 12 measured cases on GaN and SiC, ten of this method's conduction edges were within about 0.8 eV, as often high as low. MgO's was about 3 eV too low, and that of an oxide of Al and Ti 1.5 eV too high. So a change in the barrier for electrons between insulators was no better than predicting none.", "caveats": ["By our own rule, a cell is partly crystallised if its cations' strongest Bragg peak is over half a perfect crystal's. Glassy ones have 0.15 to 0.4 of it, and some lie between.", "The hybrid's gaps of these glasses can miss those of real films by about 2 eV either way. Silica's is 9.9 eV against a measured 8.9 (Afanas'ev and Stesmans, 2000), and MgO's barriers on GaN are 2.3 eV for holes and 0.1 for electrons, against a measured 1.2 and 2.8 (Supardan and colleagues, 2019)."], "against_photoemission": "This very pair wasn't compared. In the check's SiO₂ on GaN, the barrier for holes is within 0.1 eV of the median of 2 series of measurements (whose values span 1.2 eV). In the check's ZrO₂ on GaN, the insulator's conduction edge over the channel's valence edge is 0.32 eV below one group's measured value, and the barrier for holes is 0.75 eV above one group's measured value. Nitrogen moves the valence edge, and this design may miss by another amount.", "percent_of_stacks_with_a_gap": 100.0, "channel_gap_ev": 3.154, "values": {"electron_barrier_ev": 1.591, "hole_barrier_ev": 0.126, "insulator_gap_ev": 4.871, "density_g_cm3": 3.912, "optical_permittivity": 3.937}, "standard_errors_of_sampling": {"electron_barrier_ev": 0.155, "hole_barrier_ev": 0.147, "insulator_gap_ev": 0.075, "density_g_cm3": 0.074, "optical_permittivity": 0.069}, "partly_crystallised_but_counted_with_the_rest": {"stacks": "0 of 10", "cells_of_the_glass": "0 of 6"}, "definitions": "The barrier for holes is the channel's valence edge less the insulator's, and that for electrons is the insulator's conduction edge less the channel's. By our own rule, the glass's valence edge passes over one filled level for every 20 anions, which in oxides usually puts it 0.2 to 0.7 eV under the highest, and with nitrogen can put it further. Its conduction edge passes over up to as many empty levels that are spread over fewer than ten atoms.", "run_times": ["r²SCAN and HSE06 on the channel's crystal in our DFT code (4 atoms): 11 s on 16 vCPUs (Intel Xeon).", "melt, quench and vibrations of the glass with PET-MAD, 6 runs (115 atoms): 1,240 to 1,887 s each on 4 vCPUs (Intel Xeon).", "r²SCAN relaxation of the glass in our DFT code, 6 runs (115 atoms): 171 to 528 s each on 16 vCPUs (AMD EPYC, Intel Xeon).", "levels of the glass in our DFT code, once with HSE06 and twice with dielectric-dependent PBE0, 6 runs (115 atoms): 303 to 547 s each on 16 vCPUs (Intel Xeon).", "melt and quench of the insulator on the channel with PET-MAD, 10 runs (291 atoms): 692 to 2,267 s each on 16 vCPUs (AMD EPYC, Intel Xeon).", "r²SCAN relaxation of the stack in our DFT code, 10 runs (381 atoms): 394 to 771 s each on 16 vCPUs (AMD EPYC, Intel Xeon)."]}